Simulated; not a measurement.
{"formula": "Sr2Sn(OH)8", "space_group": "P2_1/c", "property": "orbital make-up of the electronic states", "method": {"name": "r²SCAN, with Löwdin's projections of the states", "program": "our DFT code", "known_error": "In our tests on 61 crystals, our DFT code and VASP agreed within 0.05 eV on a centre and 1 point on a share nine times in ten, but another choice of orbitals often changes a share by 10 to 60% of itself, and typically moves a centre by 0.1 eV, or by 0.3 for an early metal's d and 0.7 for a metal's p."}, "notes": ["Our DFT code projects the states on free atoms' orbitals, made orthogonal by Löwdin's method, and our own script averages over energy, so counts and shares are approximate.", "A shell's centre is the mean energy of the middle 80% of its filled states, over all its element's atoms, and its marks are the means around their 10% and 90% points. Its count includes its share of the bonds, so a formally empty shell has one too.", "What a shell has below the lowest energy that is counted, as in the 2s bands of N, O and F, is left out, so its count can be short.", "Energies are from the valence-band top, and states are counted down to −12 eV, or −17 for Sn 5s. A shell may have gaps between its marks, so its centre is a mean and needn't be a level. Weight in a distant band can pull a mark far out, and the centre too.", "The shares of the highest filled and the lowest empty state are means over any states that are degenerate with them. Those within 0.3 eV can differ, since a flatter band nearby can outweigh that state.", "The empty d shell of Sr is projected on for the shares, and not for the counts.", "The d shell of Sr is wide enough to take in part of the neighbours' states, so its weight in the filled states can be too high.", "These states are calculated without spin–orbit coupling, which would split Sn 5p.", "The remaining notes are on the crystal's structure and ground state.", "The gap in r²SCAN is typically 20 to 30% too narrow, by our tests."], "caution": "Some of these results are doubtful; see the notes after them.", "values": {"filled_shells": {"Sn 5s": {"electrons_per_atom": 0.7, "centre_eV": -6.41, "lower_mark_eV": -6.9, "upper_mark_eV": -3.6}, "Sn 5p": {"electrons_per_atom": 1.0, "centre_eV": -3.8, "lower_mark_eV": -5.7, "upper_mark_eV": -2.0}, "O 2p": {"electrons_per_atom": 5.1, "centre_eV": -1.98, "lower_mark_eV": -5.3, "upper_mark_eV": -0.2}, "H 1s": {"electrons_per_atom": 0.3, "centre_eV": -4.85, "lower_mark_eV": -6.2, "upper_mark_eV": -3.2}}, "shares_within_0.3_eV_of_the_valence_band_top_percent": {"O 2p": 95, "Sr 4d": 2, "the rest": 2}, "shares_within_0.3_eV_of_the_conduction_band_bottom_percent": {"Sn 5s": 17, "H 1s": 13, "O 2p": 12, "Sr 4d": 1, "the rest": 57}, "shares_of_the_highest_filled_state_percent": {"O 2p": 97, "Sr 4d": 1, "the rest": 2}, "shares_of_the_lowest_empty_state_percent": {"Sn 5s": 15, "H 1s": 13, "O 2p": 10, "Sr 4d": 1, "the rest": 61}}, "structure": {"cell": {"a": 5.998, "b": 11.065, "c": 6.102, "beta": 112.88}, "sites": [["Sr", "4e", 0.2738, 0.1294, 0.6044], ["Sn", "2a", 0, 0, 0], ["O", "4e", 0.0159, 0.1723, 0.8702], ["O", "4e", 0.1175, 0.5605, 0.2442], ["O", "4e", 0.3524, 0.0268, 0.2402], ["O", "4e", 0.4435, 0.7267, 0.4706], ["H", "4e", 0.144, 0.6997, 0.7365], ["H", "4e", 0.2397, 0.6241, 0.3257], ["H", "4e", 0.3624, 0.7416, 0.0673], ["H", "4e", 0.4231, 0.0858, 0.1686]], "relaxed_in": "r²SCAN", "starting_structure": "a measured one from the Crystallography Open Database"}, "ground_state": {"method": "r²SCAN", "program": "our DFT code", "energy_above_hull_meV_per_atom": 0, "magnetic_order": "none"}, "notes_on_the_results": {"notes": ["The rest of the states lies in shells that aren't named, such as most elements' outer s, or in no orbital, as between the atoms. At the conduction-band bottom it is so large that the named shells are a poor description. Most metals' empty p shells aren't projected on, so their neighbours' counts and shares take in part of that weight.", "The remaining notes are on the crystal's structure and ground state.", "Learned potentials relaxed some other structures of this formula and put them higher, and DFT didn't calculate them, so one may still be lower."]}, "run_times": {"this_property": ["Our DFT code, r²SCAN single point with density of states, 2 runs (38 atoms, 75 k-points, 500-point k-mesh for the density of states): 48 to 62 s each on 16 vCPUs (AMD EPYC).", "Of these, the runs added for the analysis of the shells (methods run: r²SCAN) used 17 vCPU-minutes.", "Of these, the runs added for the analysis of the band edges (methods run: r²SCAN) used 13 vCPU-minutes.", "A calculation may also rest on runs that weren't added for it."]}}